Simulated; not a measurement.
{"material": "amorphous SiO₂/largely crystalline HfO₂ with an oxide layer of 75% Pr and 25% Gd", "family": "dipole layers between amorphous silica and largely crystalline hafnia", "design": {"dopant": "Pr", "codopant": "Gd", "share": 25}, "added_cations_1e14_per_cm2": {"Gd": 1.81, "Pr": 5.44}, "method": "Learned potentials made this structure. NEP89 quenched the two films, and PET-MAD relaxed them, and then, with every mass set to 25 u, melted the middle of the stack at 5000 K, held it at 3200 K for 4.5 ps, cooled it to 1400 K in 9 ps and then to 100 K, and relaxed it. r²SCAN in VASP at 420 eV (PAW, Γ point, dipole correction) then relaxed it for up to 12 steps, towards 0.12 eV/Å. Atoms tagged 0 stayed where the potentials put them, and those tagged 2 moved as one body. A threshold shift is the vacuum step of a blank, which is the same stack with a layer of HfO₂, less this stack's. The learned potential is poor for open 4f shells, so it melted Y in place of Gd, and only the DFT relaxation tells the two apart. There Gd is trivalent, with its 4f electrons held in the core, so their levels are left out of the gap. The learned potential is poor for open 4f shells, so it melted La in place of Pr, and only the DFT relaxation tells the two apart. There Pr is trivalent, with its 4f electrons held in the core, so their levels are left out of the gap. Our DFT code has no PAW file of Eu, Gd or Yb with 4f in the core, so VASP calculated these cells. The undoped ones are our DFT code's.", "check_against_measurements": "This method missed its check: for six elements, differences between mean shifts were 0.32 V off, where 0.25 was allowed and predicting no change gives 0.44. That supports a large change's direction, and not its size. The other quantities are unchecked. Measured with Gd alone, in other stacks: about −0.35 V from a cap of unknown dose, though +0.11 V without the gate's silicon overlayer (Caraveo-Frescas et al., Applied Physics Letters, 2012). No measured shift was compared for Pr.", "limits": "There is no silicon channel, gate metal or fixed charge, and the layer was put at the interface by hand. The potentials have no explicit long-range electrostatics. PET-MAD's energies favour large dipoles more than r²SCAN's do, so it probably exaggerates differences between layers. The slab's free faces can set its gap. The melt's height is fixed by an assumed volume for each oxide, which the added thickness mostly repeats.", "note": "This is one small glass. Its step scatters from glass to glass by 0.6 to 1.2 V, depending on the layer, so only the mean of many is a prediction. A state's shares are of its weight inside VASP's PAW spheres, and another division would give other shares.", "caution": "Some of these results are doubtful; see the notes after them.", "zero_of_the_shifts": "The blank only adds HfO₂ to HfO₂, which should shift nothing, yet its vacuum step lies 0.26 ± 0.05 V from that of the stack with no layer, for an unknown cause. So the zero of these shifts is unsure by about that much, and those from the blank were mostly more negative than the measured ones.", "threshold_shift_of_all_cells_V": {"mean": -0.551, "standard_error": 0.065, "cells": 128, "mean_from_the_stack_with_no_layer": -0.287}, "r2SCAN": {"vacuum_step_hafnia_less_silica_eV": -1.515, "slab_gap_eV": 3.848, "highest_filled_state_shares": {"O": 0.96, "Si": 0.0, "Hf": 0.01, "Gd": 0.0, "Pr": 0.03}, "lowest_empty_state_shares": {"O": 0.21, "Si": 0.0, "Hf": 0.57, "Gd": 0.09, "Pr": 0.13}, "threshold_shift_V": -0.429, "largest_force_left_eV_per_angstrom": 0.169, "dopants": {"Gd": {"effective_coordination_number": 6.19, "oxygen_bond_angstrom": 2.315, "share_of_its_oxygens_on_Si": 0.15, "share_of_its_oxygens_on_Hf": 0.69}, "Pr": {"effective_coordination_number": 5.32, "oxygen_bond_angstrom": 2.401, "share_of_its_oxygens_on_Si": 0.48, "share_of_its_oxygens_on_Hf": 0.52}}, "Si_O_Si_bridges": 42, "oxygens_on_one_Si": 12, "O_O_bonds": 0}, "structure_from_the_learned_potentials": {"cell_angstrom": [10.5, 10.5, 30.0], "elements": "O O O O O Si Si O Si Si Si Si O O O O O O Si O O O Si O Si Si O Si Si O O O O O O Si O O O O Si O O O O Si Si Si O O O Si Si Si O O O O O O O Si O O O Si O O Si Si O O Hf Hf O Hf Hf O Hf O O O O O Hf O O O O Hf O O Hf Hf Hf Hf Hf O Hf O O Hf Hf O O O O O O O O Hf O O Hf O Hf O O O O O Hf O O Hf O O O O O Hf O O O O Hf O Hf O O O Hf O Gd O O O O Pr Pr O O O O Gd Pr O Pr Pr O O Pr O", "tags": "11100010101011010011110001001100010111001110101101010011110111000111000021212112221112111112212111112221211122222222222121111112212221112112122211111111111111111111", "positions_angstrom": [[7.433, 0.64, 10.084], [1.265, 7.79, 10.095], [7.301, 7.753, 14.821], [3.056, 2.138, 5.58], [9.836, 2.84, 7.873], [6.588, 8.017, 8.829], [7.27, 8.187, 13.255], [6.633, 6.939, 7.625], [2.779, 8.23, 9.662], [5.746, 5.693, 7.137], [7.747, 3.481, 12.17], [9.728, 3.36, 6.318], [9.494, 9.571, 10.692], [4.742, 3.886, 14.68], [7.892, 8.933, 8.675], [10.458, 1.191, 15.658], [4.562, 0.267, 6.747], [6.863, 2.815, 7.813], [7.802, 6.295, 11.037], [9.03, 2.91, 11.37], [6.701, 2.182, 12.178], [6.7, 7.19, 10.226], [1.737, 2.535, 6.414], [1.404, 1.349, 7.49], [3.181, 6.99, 6.993], [0.39, 6.401, 10.225], [0.522, 5.616, 8.822], [4.098, 9.515, 7.614], [9.676, 9.749, 12.316], [8.35, 1.114, 17.293], [2.936, 9.624, 8.765], [5.341, 8.984, 8.503], [10.031, 4.957, 6.443], [0.883, 3.079, 12.37], [1.696, 6.51, 6.592], [10.421, 2.125, 11.508], [3.684, 8.453, 11.001], [3.764, 9.705, 13.448], [3.284, 7.019, 8.627], [5.412, 4.876, 8.499], [8.985, 0.532, 15.898], [0.469, 1.747, 10.021], [7.317, 4.748, 11.184], [1.871, 3.975, 7.182], [7.848, 3.942, 13.686], [6.883, 3.196, 6.218], [1.2, 4.636, 12.803], [3.363, 3.299, 14.027], [3.531, 8.483, 6.491], [2.793, 4.525, 13.113], [0.426, 2.668, 5.458], [4.533, 9.291, 12.12], [5.512, 3.273, 8.613], [0.095, 1.511, 8.445], [9.278, 6.554, 10.423], [7.852, 6.824, 12.578], [0.949, 5.593, 11.509], [5.768, 8.374, 12.698], [6.562, 4.777, 6.088], [10.255, 0.79, 12.43], [8.132, 9.484, 12.837], [8.571, 10.138, 9.483], [9.449, 0.382, 8.347], [4.343, 6.039, 6.413], [8.344, 2.953, 5.61], [6.193, 1.314, 10.876], [5.498, 2.508, 10.028], [5.236, 0.132, 11.433], [0.892, 5.282, 7.283], [4.426, 1.811, 6.371], [4.299, 2.592, 7.794], [5.72, 2.302, 5.523], [7.424, 1.915, 24.112], [0.394, 3.056, 20.338], [2.171, 0.772, 24.532], [0.206, 8.472, 20.383], [3.923, 1.922, 24.112], [4.325, 9.788, 18.738], [7.29, 8.488, 16.838], [2.168, 6.025, 24.54], [0.42, 3.175, 22.533], [9.171, 8.465, 24.481], [5.669, 7.122, 20.181], [9.016, 9.703, 20.862], [3.824, 3.245, 20.387], [5.675, 0.771, 24.535], [4.11, 4.728, 18.924], [9.048, 9.354, 16.14], [2.235, 4.924, 17.039], [7.544, 3.264, 20.462], [9.055, 7.188, 20.51], [0.418, 5.7, 22.725], [3.918, 7.175, 24.109], [9.027, 0.62, 19.138], [9.171, 9.833, 23.003], [5.897, 5.853, 18.495], [7.362, 8.351, 20.329], [5.678, 3.997, 20.927], [9.297, 5.811, 18.948], [7.533, 4.696, 19.024], [9.168, 6.023, 24.542], [0.42, 1.918, 24.112], [5.672, 9.836, 23.007], [5.736, 9.592, 20.942], [5.67, 6.027, 24.539], [2.172, 9.297, 20.734], [2.947, 0.135, 16.503], [5.514, 1.837, 16.511], [7.423, 0.45, 22.714], [5.67, 3.214, 24.487], [9.172, 3.21, 24.495], [2.17, 9.839, 23.003], [2.167, 8.466, 24.475], [0.42, 8.426, 22.522], [7.421, 7.172, 24.112], [0.42, 0.453, 22.717], [9.17, 4.582, 23.02], [7.43, 3.173, 22.533], [5.667, 8.468, 24.481], [7.663, 7.164, 18.409], [3.921, 8.427, 22.523], [2.204, 4.573, 20.734], [2.179, 5.653, 18.848], [0.642, 6.965, 19.135], [6.978, 1.657, 19.438], [5.784, 0.704, 18.097], [0.054, 9.74, 18.861], [7.425, 8.422, 22.525], [3.92, 5.7, 22.726], [4.218, 2.033, 18.792], [3.924, 0.453, 22.719], [5.671, 4.588, 23.017], [2.172, 3.213, 24.487], [9.193, 1.946, 20.662], [9.277, 4.462, 20.856], [5.958, 4.568, 16.952], [0.419, 7.174, 24.109], [7.355, 9.643, 18.676], [4.108, 8.523, 20.318], [9.169, 0.766, 24.533], [0.172, 1.869, 18.635], [7.422, 5.699, 22.726], [2.168, 4.586, 23.016], [3.922, 3.175, 22.53], [3.796, 8.57, 16.794], [0.426, 5.114, 14.137], [2.159, 2.012, 20.489], [3.319, 7.358, 18.769], [7.94, 0.882, 14.742], [6.575, 5.296, 14.981], [1.902, 0.287, 14.49], [1.971, 8.194, 15.68], [3.653, 1.86, 13.396], [0.172, 8.896, 13.228], [9.524, 5.77, 16.862], [4.099, 3.469, 16.903], [2.093, 0.487, 18.65], [0.36, 4.421, 18.794], [0.088, 7.372, 15.164], [0.3, 3.708, 16.319], [2.368, 2.921, 15.302], [5.612, 7.142, 16.899], [5.75, 0.999, 14.434], [5.837, 9.772, 16.444]]}, "structure_after_r2SCAN": {"cell_angstrom": [10.5, 10.5, 30.0], "elements": "O O O O O Si Si O Si Si Si Si O O O O O O Si O O O Si O Si Si O Si Si O O O O O O Si O O O O Si O O O O Si Si Si O O O Si Si Si O O O O O O O Si O O O Si O O Si Si O O Hf Hf O Hf Hf O Hf O O O O O Hf O O O O Hf O O Hf Hf Hf Hf Hf O Hf O O Hf Hf O O O O O O O O Hf O O Hf O Hf O O O O O Hf O O Hf O O O O O Hf O O O O Hf O Hf O O O Hf O Gd O O O O Pr Pr O O O O Gd Pr O Pr Pr O O Pr O", "tags": "11100010101011010011110001001100010111001110101101010011110111000111000021212112221112111112212111112221211122222222222121111112212221112112122211111111111111111111", "positions_angstrom": [[7.424, 0.656, 10.055], [1.239, 7.839, 10.032], [7.438, 7.979, 14.708], [3.056, 2.138, 5.58], [9.836, 2.84, 7.873], [6.588, 8.017, 8.829], [7.296, 8.329, 13.134], [6.633, 6.939, 7.625], [2.778, 8.245, 9.671], [5.746, 5.693, 7.137], [7.789, 3.53, 12.093], [9.728, 3.36, 6.318], [9.559, 9.635, 10.61], [4.816, 4.297, 14.379], [7.892, 8.933, 8.675], [10.516, 1.624, 15.364], [4.562, 0.267, 6.747], [6.863, 2.815, 7.813], [7.777, 6.344, 10.976], [9.027, 2.928, 11.249], [6.718, 2.258, 12.12], [6.619, 7.215, 10.23], [1.737, 2.535, 6.414], [1.404, 1.349, 7.49], [3.181, 6.99, 6.993], [0.309, 6.494, 10.148], [0.522, 5.616, 8.822], [4.098, 9.515, 7.614], [9.681, 9.848, 12.217], [8.459, 1.633, 16.959], [2.936, 9.624, 8.765], [5.341, 8.984, 8.503], [10.031, 4.957, 6.443], [0.822, 3.213, 12.373], [1.696, 6.51, 6.592], [10.442, 2.209, 11.469], [3.626, 8.532, 11.052], [3.878, 9.902, 13.508], [3.284, 7.019, 8.627], [5.412, 4.876, 8.499], [9.053, 0.938, 15.586], [0.52, 1.798, 10.002], [7.33, 4.793, 11.116], [1.871, 3.975, 7.182], [7.972, 4.043, 13.581], [6.883, 3.196, 6.218], [1.13, 4.801, 12.732], [3.421, 3.643, 13.818], [3.531, 8.483, 6.491], [2.747, 4.777, 12.864], [0.426, 2.668, 5.458], [4.527, 9.376, 12.145], [5.512, 3.273, 8.613], [0.095, 1.511, 8.445], [9.193, 6.678, 10.274], [7.84, 6.909, 12.514], [0.754, 5.691, 11.452], [5.759, 8.418, 12.663], [6.562, 4.777, 6.088], [10.312, 0.861, 12.381], [8.098, 9.624, 12.643], [8.557, 10.154, 9.457], [9.449, 0.382, 8.347], [4.343, 6.039, 6.413], [8.344, 2.953, 5.61], [6.203, 1.344, 10.854], [5.472, 2.513, 10.017], [5.236, 0.18, 11.408], [0.892, 5.282, 7.283], [4.426, 1.811, 6.371], [4.299, 2.592, 7.794], [5.72, 2.302, 5.523], [7.522, 2.574, 23.766], [0.499, 3.668, 20.029], [2.269, 1.431, 24.186], [0.293, 9.092, 20.047], [4.021, 2.581, 23.766], [4.413, 10.355, 18.452], [7.353, 8.96, 16.606], [2.266, 6.684, 24.194], [0.518, 3.834, 22.187], [9.269, 9.124, 24.135], [5.76, 7.74, 19.896], [9.12, 10.342, 20.526], [3.924, 3.881, 20.081], [5.774, 1.43, 24.189], [4.149, 5.327, 18.624], [9.125, 9.767, 15.907], [2.275, 5.554, 16.73], [7.642, 3.844, 20.135], [9.156, 7.826, 20.229], [0.516, 6.36, 22.379], [4.017, 7.834, 23.763], [9.145, 1.224, 18.801], [9.27, 10.492, 22.657], [5.99, 6.387, 18.264], [7.452, 8.963, 20.028], [5.784, 4.653, 20.574], [9.38, 6.39, 18.704], [7.646, 5.249, 18.726], [9.267, 6.682, 24.196], [0.518, 2.577, 23.766], [5.77, 10.495, 22.661], [5.834, 10.225, 20.613], [5.769, 6.686, 24.193], [2.262, 9.942, 20.406], [3.128, 0.769, 16.292], [5.66, 2.371, 16.279], [7.521, 1.109, 22.368], [5.768, 3.873, 24.141], [9.27, 3.869, 24.149], [2.268, 10.498, 22.657], [2.266, 9.126, 24.129], [0.518, 9.086, 22.176], [7.52, 7.831, 23.766], [0.518, 1.112, 22.371], [9.268, 5.241, 22.674], [7.528, 3.832, 22.187], [5.765, 9.127, 24.135], [7.762, 7.707, 18.181], [4.02, 9.086, 22.177], [2.29, 5.205, 20.445], [2.238, 6.257, 18.54], [0.694, 7.565, 18.814], [7.114, 2.232, 19.123], [5.892, 1.241, 17.844], [0.168, 10.358, 18.542], [7.524, 9.081, 22.179], [4.018, 6.359, 22.38], [4.365, 2.595, 18.578], [4.022, 1.112, 22.373], [5.769, 5.247, 22.671], [2.271, 3.872, 24.141], [9.312, 2.57, 20.31], [9.367, 5.084, 20.542], [6.024, 5.111, 16.733], [0.517, 7.833, 23.763], [7.454, 10.207, 18.375], [4.206, 9.12, 20.012], [9.268, 1.426, 24.187], [0.3, 2.491, 18.281], [7.521, 6.358, 22.38], [2.266, 5.245, 22.67], [4.021, 3.834, 22.184], [3.852, 9.109, 16.502], [0.422, 5.362, 14.068], [2.256, 2.665, 20.167], [3.352, 7.956, 18.543], [7.99, 1.147, 14.42], [6.771, 5.556, 14.722], [1.948, 0.675, 14.372], [1.9, 8.911, 15.547], [3.677, 2.162, 13.252], [0.111, 8.903, 13.079], [9.532, 6.207, 16.627], [4.17, 3.982, 16.658], [2.228, 1.064, 18.428], [0.464, 5.019, 18.522], [0.145, 7.704, 15.064], [0.377, 4.102, 16.183], [2.442, 3.371, 15.127], [5.664, 7.703, 16.77], [5.739, 1.298, 14.304], [5.94, 10.275, 16.18]]}, "notes_on_the_results": {"known_limit": "Where our DFT code holds a lanthanide's 4f shell in the core, it uses pslibrary's PAW files with an added f projector. That projector was set by agreement with VASP, so a repeat in VASP isn't wholly independent. "}, "run_times": ["melt and quench of 2 cells with the learned potential PET-MAD, 64 runs (164 atoms): 1,934 to 5,823 s each on 4 vCPUs (AMD EPYC, Intel Xeon).", "r²SCAN relaxation in VASP, 128 runs (164 atoms): 898 to 4,539 s each on 16 vCPUs (AMD EPYC, Intel Xeon).", "HSE06 single point in VASP, 4 runs (164 atoms): 1,324 to 2,390 s each on 16 vCPUs (AMD EPYC, Intel Xeon)."]}